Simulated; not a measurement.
{"formula": "NaCuMgSe2", "space_group": "P2/c", "property": "band gap", "method": {"name": "HSE06, without phonons or spin–orbit coupling, but for the values that name the coupling", "program": "dft", "known_error": "In our tests on 80 compounds of Cu or Ag, HSE06 missed the measured gap by 0.35 eV on average, and was usually too narrow."}, "notes": ["HSE06's band edges were sought on its k-mesh, at points where the ground state's bands lie at or near their edges, and where its own levels pointed to a narrower gap. So a place that symmetry doesn't fix is usually taken from those bands, and is only rough.", "Coordinates of k are in the reciprocal axes of the conventional cell."], "structure": {"cell": {"a": 6.791, "b": 5.109, "c": 6.922, "beta": 101.15}, "sites": [["Na", "2e", 0, 0.3238, 0.25], ["Cu", "2b", 0.5, 0.5, 0], ["Mg", "2f", 0.5, 0.9954, 0.25], ["Se", "4g", 0.2489, 0.2072, 0.9545]], "relaxed_in": "r²SCAN", "starting_structure": "a calculated one from the Alexandria database"}, "values": {"band_gap_eV": 3.11, "gap_type": "indirect", "valence_top_at": "zone-boundary point k = (0.5, 0, 0)", "conduction_bottom_at": "near k = (0, 0.07, 0)", "least_direct_gap_eV": 3.3, "least_direct_gap_at": "near k = (0, 0.04, 0)", "band_gap_with_spin_orbit_eV": 3.09}, "ground_state": {"method": "r²SCAN", "program": "dft", "energy_above_hull_meV_per_atom": 76, "band_gap_eV": 2.46, "magnetic_order": "none"}, "notes_on_the_results": {"notes": ["The gap with spin–orbit coupling is HSE06's, less the 0.02 eV that the coupling takes from the gap in r²SCAN on this structure."]}, "run_times": {"this_property": ["HSE06 single point with band energies (10 atoms, 48 k-points, bands at 6 k-points): 12 s on 16 vCPUs (AMD EPYC).", "r²SCAN+SOC single point with band energies (10 atoms, 48 k-points, with a search for the band edges over many further k-points): 19 s on 16 vCPUs (Intel Xeon).", "Together these used 8.3 vCPU-minutes.", "Of these, the runs added for a study of the band edges with spin–orbit coupling (methods run: r²SCAN+SOC) used 5.1 vCPU-minutes.", "A calculation may also rest on runs that weren't added for it."]}}